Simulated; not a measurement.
{"formula": "Ba5Tm8Zn4O21", "space_group": "I4/m", "property": "phonon spectrum", "method": {"name": "harmonic phonons by finite displacements in r²SCAN", "program": "Our DFT code for the forces and phonopy 4.13 for the interpolation, with our own scripts for the force constants and sums", "known_error": "In our tests of r²SCAN on insulators without moments, the highest optical frequency at Γ, without any longitudinal shift, was typically 1.3% from the measured one (91 crystals) and the entropy at 298 K 1.2% (62), with nine in ten within about 6 and 4%, but one soft polar mode was 30% too low."}, "notes": ["The force constants are from frozen waves at 4 distinct wavevectors, on a superlattice that is at least 11 Å across.", "The LO–TO splitting is from Born charges and ε∞ found by perturbation theory in our DFT code with r²SCAN.", "The optical frequencies at Γ are without the shift of the longitudinal modes.", "The sums over the modes are given whether or not the crystal survives to each temperature, and leave out anharmonicity and thermal expansion.", "The sums also lack the part of the 4f electrons that are held in the core.", "An instability between the calculated wavevectors could be missed, as could a weak one to a uniform strain.", "The Debye temperature is that of a Debye spectrum with the same mean frequency, and can lie far from the usual one, which rests on the sound waves.", "The dispersion's lines are in the reciprocal axes of the conventional cell, and run from Γ up to the wave that doubles the primitive cell. A point with * is interpolated, which is least sure for the lowest branches, and can make a real mode imaginary. At ζ = 0 the longitudinal modes have their shift for that direction. Only the lowest and the highest modes are listed, and … stands for the rest.", "Wavevectors q are in the reciprocal axes of the conventional cell. After ≡ comes the shortest equivalent one.", "Our tests of these vibrations against measurement had no crystal with a partly filled 4f shell in the core.", "The remaining notes are on the crystal's structure and ground state.", "Tm is calculated as trivalent, with its 4f electrons held in the core, so their moment and levels are left out. Its PAW file is pslibrary's, regenerated with an added f projector that was set by agreement with VASP.", "Tm's empty 4f level may really lie below the conduction band, and narrow the gap.", "The gap in r²SCAN is usually too narrow, unless a real 4f level lies inside it."], "values": {"has_imaginary_modes": false, "highest_frequency_cm-1": 620, "optical_frequencies_at_gamma_cm-1": [66, 71, 79, 79, 84, 84, 86, 86, 91, 95, 95, 102, 102, 103, 104, 108, 108, 113, 118, 120, 120, 124, 130, 130, 137, 138, 141, 144, 144, 148, 148, 156, 156, 165, 167, 169, 169, 169, 182, 182, 183, 183, 187, 187, 193, 195, 195, 206, 219, 221, 229, 229, 230, 236, 236, 242, 244, 247, 247, 248, 274, 281, 284, 284, 289, 289, 302, 303, 305, 305, 310, 312, 319, 329, 329, 335, 354, 357, 357, 358, 369, 373, 392, 392, 402, 408, 408, 427, 442, 442, 450, 450, 472, 478, 478, 480, 482, 490, 490, 497, 501, 523, 523, 555, 575, 586, 586, 594, 608, 613, 613], "highest_longitudinal_frequency_at_gamma_cm-1": 614, "frequencies_at_zone_boundary_cm-1": {"q = (1/2, 1/2, 0)": [36, 45, 46, 58, 77, 80, 81, 83, 84, 87, 88, 90, 92, 93, 97, 98, 101, 102, 102, 109, 111, 118, 118, 122, 122, 129, 129, 133, 136, 140, 142, 142, 149, 155, 156, 160, 161, 166, 169, 175, 176, 176, 177, 181, 183, 184, 189, 190, 192, 203, 204, 216, 225, 226, 229, 230, 236, 236, 238, 240, 252, 265, 265, 273, 276, 280, 287, 290, 296, 302, 302, 302, 303, 306, 310, 335, 340, 345, 354, 359, 362, 366, 368, 370, 387, 388, 394, 402, 411, 423, 435, 450, 451, 452, 456, 468, 471, 485, 486, 489, 490, 500, 504, 511, 537, 542, 562, 576, 578, 587, 601, 606, 614, 616], "q = (0, 0, 1) ≡ (1, 0, 0)": [53, 53, 57, 61, 63, 63, 67, 68, 81, 88, 90, 90, 98, 99, 99, 103, 105, 105, 112, 113, 118, 118, 124, 126, 126, 129, 133, 133, 135, 137, 140, 141, 141, 145, 150, 152, 162, 162, 165, 171, 173, 178, 179, 179, 183, 183, 192, 192, 194, 196, 205, 222, 229, 230, 230, 232, 232, 236, 239, 249, 249, 254, 258, 258, 274, 275, 295, 300, 302, 303, 303, 304, 304, 305, 317, 324, 330, 354, 354, 356, 356, 358, 370, 370, 390, 391, 391, 404, 426, 430, 430, 435, 450, 450, 462, 462, 464, 485, 485, 489, 489, 498, 506, 523, 541, 541, 570, 578, 579, 579, 601, 610, 610, 620], "q = (1/2, 0, 1/2)": [68, 70, 72, 76, 77, 81, 81, 85, 86, 88, 91, 92, 95, 97, 101, 102, 102, 104, 108, 109, 112, 117, 119, 120, 124, 124, 133, 133, 136, 139, 140, 148, 152, 154, 156, 167, 168, 169, 173, 176, 177, 178, 179, 190, 192, 194, 203, 219, 225, 225, 225, 234, 239, 242, 242, 246, 248, 249, 262, 264, 269, 274, 276, 287, 287, 292, 296, 302, 302, 313, 314, 328, 334, 347, 355, 361, 363, 371, 374, 381, 385, 391, 397, 399, 404, 404, 413, 417, 418, 423, 430, 431, 436, 445, 453, 462, 463, 467, 487, 490, 496, 497, 512, 530, 540, 542, 545, 566, 570, 578, 581, 581, 585, 596]}, "dispersion_cm-1": {"(ζ, 0, 0)": {"ζ = 0": [0, 0, 0, 66, 71, 79, 79, 84, 85, 86, 86, 91, 95, 96, 102, 103, 103, 104, "…", 594, 595, 608, 613, 614], "ζ = 1/2*": [29, 33, 58, 63, 70, 70, 74, 82, 82, 84, 89, 91, 94, 95, 96, "…", 585, 603, 606, 612, 618], "ζ = 1": [53, 53, 57, 61, 63, 63, 67, 68, 81, 89, 90, 90, 98, 99, 99, 103, 105, 105, 112, 113, "…", 578, 579, 579, 601, 610, 610, 620]}, "(ζ, ζ, 0)": {"ζ = 0": [0, 0, 0, 66, 71, 79, 79, 84, 85, 86, 86, 91, 95, 96, 102, 103, 103, 104, "…", 594, 595, 608, 613, 614], "ζ = 1/4*": [20, 27, 45, 58, 69, 78, 78, 81, 86, 87, 91, 92, 96, 97, 97, "…", 588, 601, 606, 614, 615], "ζ = 1/2": [36, 45, 46, 58, 77, 80, 81, 83, 84, 87, 88, 90, 92, 93, 97, "…", 587, 601, 606, 614, 616]}, "(0, 0, ζ)": {"ζ = 0": [0, 0, 0, 66, 71, 79, 79, 84, 84, 86, 88, 91, 95, 95, 102, 102, 103, 104, 108, 108, 114, 118, "…", 575, 586, 586, 594, 608, 613, 613], "ζ = 1/2*": [67, 67, 72, 72, 74, 80, 81, 88, 89, 89, 90, 93, 93, 99, 100, 104, 104, 105, 108, 110, 110, "…", 566, 569, 577, 577, 585, 585, 597], "ζ = 1": [53, 53, 57, 61, 63, 63, 67, 68, 81, 89, 90, 90, 98, 99, 99, 103, 105, 105, 112, 113, "…", 578, 579, 579, 601, 610, 610, 620]}}, "density_of_states": {"bin_width_cm-1": 40, "percent_of_modes": [0, 5, 15, 11, 10, 8, 7, 8, 5, 6, 5, 5, 4, 3, 5, 2]}, "mean_frequency_cm-1": 276, "mean_frequency_by_element_cm-1": {"Ba": 108, "Tm": 144, "Zn": 199, "O": 381}, "debye_temperature_of_the_mean_frequency_K": 529, "widest_gap_cm-1": 0, "zero_point_energy_meV_per_atom": 51.3, "vibrational_free_energy_meV_per_atom": {"50 K": 51, "100 K": 49, "200 K": 36, "298 K": 15, "600 K": -90, "1000 K": -285}, "vibrational_entropy_J_per_K_mol_atoms": {"50 K": 2.0, "100 K": 7.1, "200 K": 16.9, "298 K": 24.7, "600 K": 40.5, "1000 K": 52.9}, "isochoric_heat_capacity_J_per_K_mol_atoms": {"50 K": 4.4, "100 K": 10.5, "200 K": 17.8, "298 K": 21.0, "600 K": 23.8, "1000 K": 24.5}, "isochoric_specific_heat_at_298_K_J_per_g_K": 0.303, "mean_on_site_force_constant_N_per_m": {"Ba": 110, "Tm": 251, "Zn": 180, "O": 152}, "rms_displacement_along_one_axis_at_298_K_Å": {"Ba": 0.08, "Tm": 0.062, "Zn": 0.072, "O": 0.081}, "rms_displacement_along_one_axis_at_0_K_Å": {"Ba": 0.036, "Tm": 0.029, "Zn": 0.039, "O": 0.057}, "rms_displacement_by_axis_at_298_K_Å": {"Ba": {"c": 0.077, "perpendicular to c": 0.081}, "Tm": {"c": 0.062, "perpendicular to c": 0.061}, "Zn": {"c": 0.072, "perpendicular to c": 0.071}, "O": {"c": 0.08, "perpendicular to c": 0.081}}}, "structure": {"cell": {"a": 13.587, "c": 5.64}, "sites": [["Ba", "2a", 0, 0, 0], ["Ba", "8h", 0.1402, 0.4637, 0], ["Tm", "8h", 0.1683, 0.7524, 0], ["Tm", "8h", 0.3579, 0.5881, 0], ["Zn", "8h", 0.0404, 0.2492, 0], ["O", "2b", 0, 0, 0.5], ["O", "8h", 0.0395, 0.6301, 0], ["O", "16i", 0.0486, 0.8228, 0.2508], ["O", "16i", 0.1484, 0.2569, 0.2489]], "relaxed_in": "r²SCAN", "starting_structure": "a measured one from the Crystallography Open Database"}, "ground_state": {"method": "r²SCAN", "program": "our DFT code", "energy_above_hull_meV_per_atom": 0, "magnetic_order_without_4f_moments": "none"}, "notes_on_the_results": {"notes": ["The zone's boundary is listed only where a wave doubles the cell. The softest mode there has 58% of its kinetic energy on Tm, 18% on Ba and 14% on O, and moves the atoms mostly along c.", "The spectrum has no gap wider than 6 cm⁻¹."]}, "run_times": {"this_property": ["Our DFT code, r²SCAN single point (38 atoms, 24 k-points): 43 s on 4 vCPUs (Intel Xeon).", "Our DFT code, r²SCAN single point, 147 runs: from 11 s (38 atoms, 24 k-points) to 92 s (76 atoms, 12 k-points) on 16 vCPUs, summing to 86 min.", "Our DFT code, r²SCAN DFPT permittivity and Born charges with their ground state (38 atoms, 24 k-points, 24-point k-mesh for the field's response in a reduced basis): 5.5 min on 16 vCPUs (AMD EPYC).", "phonopy, phonon spectrum and thermal properties from given force constants (38 atoms): 35 s on 4 vCPUs (Intel Xeon).", "phonopy, phonon density of states from given force constants (38 atoms): 13 s on 4 vCPUs (Intel Xeon).", "phonopy, phonon dispersion from given force constants (38 atoms): 2 s on 4 vCPUs (Intel Xeon).", "Together these used 24 vCPU-hours."]}}